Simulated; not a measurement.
{"formula": "BiVO4", "space_group": "Cmcm", "property": "orbital make-up of the electronic states", "method": {"name": "r²SCAN, with Löwdin's projections of the states", "program": "our DFT code", "known_error": "In our tests on 61 crystals, our DFT code and VASP agreed within 0.05 eV on a centre and 1 point on a share nine times in ten, but another choice of orbitals often changes a share by 10 to 60% of itself, and typically moves a centre by 0.1 eV, or by 0.3 for an early metal's d and 0.7 for a metal's p."}, "notes": ["Our DFT code projects the states on free atoms' orbitals, made orthogonal by Löwdin's method, and our own script averages over energy, so counts and shares are approximate.", "A shell's centre is the mean energy of the middle 80% of its filled states, over all its element's atoms, and its marks are the means around their 10% and 90% points. Its count includes its share of the bonds, so a formally empty shell has one too.", "What a shell has below the lowest energy that is counted, as in the 2s bands of N, O and F, is left out, so its count can be short.", "Energies are from the valence-band top, and states are counted down to −12 eV, or −17 for Bi 6s. A shell may have gaps between its marks, so its centre is a mean and needn't be a level. Weight in a distant band can pull a mark far out, and the centre too.", "The shares of the highest filled and the lowest empty state are means over any states that are degenerate with them. Those within 0.3 eV can differ, since a flatter band nearby can outweigh that state.", "The rest of the states lies in shells that aren't named, such as most elements' outer s, or in no orbital, as between the atoms. Most metals' empty p shells aren't projected on, so their neighbours' counts and shares take in part of that weight.", "These states are calculated without spin–orbit coupling, which would split Bi 6p.", "The remaining notes are on the crystal's structure and ground state.", "With spin–orbit coupling a gap in r²SCAN is usually too narrow, so it needn't be nearer the real one than the gap without."], "values": {"filled_shells": {"Bi 6s": {"electrons_per_atom": 1.8, "centre_eV": -8.39, "lower_mark_eV": -10.0, "upper_mark_eV": -0.9}, "Bi 6p": {"electrons_per_atom": 1.1, "centre_eV": -4.58, "lower_mark_eV": -5.3, "upper_mark_eV": -2.6}, "V 3d": {"electrons_per_atom": 3.0, "centre_eV": -3.88, "lower_mark_eV": -5.1, "upper_mark_eV": -2.3}, "O 2p": {"electrons_per_atom": 4.8, "centre_eV": -3.04, "lower_mark_eV": -5.0, "upper_mark_eV": -1.5}}, "shares_within_0.3_eV_of_the_valence_band_top_percent": {"O 2p": 76, "Bi 6s": 18, "V 3d": 4, "the rest": 2}, "shares_within_0.3_eV_of_the_conduction_band_bottom_percent": {"V 3d": 65, "Bi 6p": 17, "O 2p": 15, "the rest": 3}, "shares_of_the_highest_filled_state_percent": {"O 2p": 78, "Bi 6s": 17, "V 3d": 4, "the rest": 1}, "shares_of_the_lowest_empty_state_percent": {"V 3d": 68, "Bi 6p": 20, "O 2p": 11, "the rest": 1}}, "structure": {"cell": {"a": 5.887, "b": 8.804, "c": 7.422}, "sites": [["Bi", "4a", 0, 0, 0], ["V", "4c", 0, 0.3647, 0.25], ["O", "8f", 0, 0.2579, 0.0636], ["O", "8g", 0.2492, 0.4749, 0.25]], "relaxed_in": "r²SCAN", "starting_structure": "a calculated one from the Alexandria database"}, "ground_state": {"method": "r²SCAN", "program": "our DFT code", "energy_above_hull_meV_per_atom": 55, "magnetic_order": "none"}, "notes_on_the_results": {"notes": ["The remaining notes are on the crystal's structure and ground state.", "The crystal lies 55 meV per atom above another structure of this formula, one from the Materials Project in space group I4_1/a.", "Without spin–orbit coupling, a wide gap in r²SCAN of an oxide of Bi is typically within about 10% of the measured edge of absorption."]}, "run_times": {"this_property": ["Our DFT code, r²SCAN single point with density of states (12 atoms, 100 k-points, 1,152-point k-mesh for the density of states): 21 s on 16 vCPUs (AMD EPYC)."]}}